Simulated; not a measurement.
{"formula": "PdS", "space_group": "P4_2/m", "property": "phonon spectrum", "method": {"name": "harmonic phonons by finite displacements in r²SCAN", "program": "The DFT code for the forces and phonopy 4.13 for the interpolation, with our own scripts for the force constants and sums", "known_error": "In our tests of r²SCAN on insulators without moments, the highest optical frequency at Γ, without any longitudinal shift, was typically 1.3% from the measured one (91 crystals) and the entropy at 298 K 1.2% (62), with nine in ten within about 6 and 4%, but one soft polar mode was 30% too low."}, "notes": ["The force constants are from frozen waves at 6 distinct wavevectors, on a superlattice that is at least 12 Å across.", "The sums over the modes are given whether or not the crystal survives to each temperature, and leave out anharmonicity and thermal expansion.", "An instability between the calculated wavevectors could be missed, as could a weak one to a uniform strain.", "The Debye temperature is that of a Debye spectrum with the same mean frequency, and can lie far from the usual one, which rests on the sound waves.", "The dispersion's lines are in the reciprocal axes of the conventional cell, and run from Γ up to the wave that doubles the primitive cell. A point with * is interpolated, which is least sure for the lowest branches, and can make a real mode imaginary. Without the LO–TO splitting, its longitudinal modes may be too low at ζ = 0, and any interpolated point is less sure."], "caution": "Some of these results are doubtful; see the notes after them.", "values": {"has_imaginary_modes": false, "highest_frequency_cm-1": 387, "optical_frequencies_at_gamma_cm-1": [86, 113, 113, 115, 117, 120, 122, 122, 123, 123, 123, 131, 142, 142, 142, 150, 150, 173, 192, 192, 196, 299, 302, 302, 317, 317, 318, 321, 322, 332, 335, 340, 340, 349, 349, 355, 355, 362, 364, 364, 364, 365, 366, 370, 387], "frequencies_at_zone_boundary_cm-1": {"Z": [43, 43, 82, 82, 91, 91, 110, 110, 112, 112, 133, 133, 138, 138, 141, 141, 144, 144, 162, 162, 163, 163, 192, 192, 301, 301, 313, 313, 316, 316, 331, 331, 336, 336, 342, 342, 346, 346, 351, 351, 351, 351, 360, 360, 369, 369, 382, 382], "X": [54, 58, 72, 78, 87, 87, 103, 106, 109, 119, 121, 124, 124, 131, 134, 140, 152, 152, 154, 162, 172, 181, 193, 195, 287, 305, 313, 316, 319, 324, 328, 330, 331, 339, 340, 342, 346, 346, 350, 353, 356, 358, 362, 364, 364, 375, 375, 376], "M": [76, 82, 84, 84, 84, 86, 86, 94, 109, 112, 120, 126, 126, 130, 130, 135, 135, 161, 161, 177, 178, 179, 185, 185, 289, 294, 316, 316, 318, 336, 336, 336, 337, 341, 341, 341, 345, 348, 351, 351, 355, 357, 357, 361, 361, 365, 369, 383], "R": [78, 78, 81, 86, 88, 90, 91, 100, 109, 112, 120, 126, 135, 137, 137, 137, 155, 159, 160, 163, 164, 176, 178, 184, 302, 304, 312, 315, 322, 326, 329, 329, 333, 334, 337, 341, 348, 349, 354, 355, 356, 357, 360, 362, 366, 369, 370, 377], "A": [88, 88, 92, 92, 95, 95, 106, 106, 109, 109, 109, 109, 122, 122, 132, 132, 151, 151, 167, 167, 175, 175, 179, 179, 301, 301, 322, 322, 324, 324, 332, 332, 342, 342, 344, 344, 345, 345, 350, 350, 354, 354, 360, 360, 366, 366, 368, 368]}, "dispersion_cm-1": {"(ζ, 0, 0)": {"ζ = 0": [0, 0, 0, 86, 113, 113, 115, 117, 120, 122, 122, 123, 123, 123, 131, 142, 142, 142, 150, 150, 173, 192, 192, 196, 299, 302, 302, 317, 317, 318, 321, 322, 332, 335, 340, 340, 349, 349, 355, 355, 362, 364, 364, 364, 365, 366, 370, 387], "ζ = 1/4*": [29, 33, 64, 86, 96, 101, 102, 111, 114, 119, 122, 122, 124, 132, 132, 136, 142, 146, 159, 163, 177, 181, 194, 195, 291, 303, 308, 315, 319, 324, 325, 327, 333, 334, 336, 342, 346, 350, 352, 356, 359, 361, 362, 364, 364, 370, 374, 383], "ζ = 1/2": [54, 58, 72, 78, 87, 87, 103, 106, 109, 119, 121, 124, 124, 131, 134, 140, 152, 152, 154, 162, 172, 181, 193, 195, 287, 305, 313, 316, 319, 324, 328, 330, 331, 339, 340, 342, 346, 346, 350, 353, 356, 358, 362, 364, 364, 375, 375, 376]}, "(ζ, ζ, 0)": {"ζ = 0": [0, 0, 0, 86, 113, 113, 115, 117, 120, 122, 122, 123, 123, 123, 131, 142, 142, 142, 150, 150, 173, 192, 192, 196, 299, 302, 302, 317, 317, 318, 321, 322, 332, 335, 340, 340, 349, 349, 355, 355, 362, 364, 364, 364, 365, 366, 370, 387], "ζ = 1/4*": [42, 45, 82, 86, 87, 96, 103, 108, 108, 116, 117, 123, 127, 131, 134, 134, 141, 147, 160, 171, 177, 180, 190, 193, 289, 301, 311, 316, 322, 325, 327, 328, 335, 337, 339, 343, 347, 349, 353, 355, 356, 358, 360, 362, 365, 366, 376, 382], "ζ = 1/2": [76, 82, 84, 84, 84, 86, 86, 94, 109, 112, 120, 126, 126, 130, 130, 135, 135, 161, 161, 177, 178, 179, 185, 185, 289, 294, 316, 316, 318, 336, 336, 336, 337, 341, 341, 341, 345, 348, 351, 351, 355, 357, 357, 361, 361, 365, 369, 383]}, "(0, 0, ζ)": {"ζ = 0": [0, 0, 0, 86, 113, 113, 115, 117, 120, 122, 122, 123, 123, 123, 131, 142, 142, 142, 150, 150, 173, 192, 192, 196, 299, 302, 302, 317, 317, 318, 321, 322, 332, 335, 340, 340, 349, 349, 355, 355, 362, 364, 364, 364, 365, 366, 370, 387], "ζ = 1/4*": [26, 26, 66, 86, 99, 99, 109, 113, 113, 113, 126, 131, 134, 134, 135, 139, 139, 143, 157, 157, 172, 183, 192, 192, 299, 307, 307, 308, 316, 316, 327, 329, 331, 337, 337, 340, 350, 350, 354, 354, 355, 360, 360, 360, 367, 369, 375, 386], "ζ = 1/2": [43, 43, 82, 82, 91, 91, 110, 110, 112, 112, 133, 133, 138, 138, 141, 141, 144, 144, 162, 162, 163, 163, 192, 192, 301, 301, 313, 313, 316, 316, 331, 331, 336, 336, 342, 342, 346, 346, 351, 351, 351, 351, 360, 360, 369, 369, 382, 382]}}, "density_of_states": {"bin_width_cm-1": 20, "percent_of_modes": [0, 1, 2, 3, 8, 10, 11, 5, 7, 5, 0, 0, 0, 0, 2, 8, 12, 16, 11, 1]}, "mean_frequency_cm-1": 234, "mean_frequency_by_element_cm-1": {"Pd": 153, "S": 315}, "debye_temperature_of_the_mean_frequency_K": 449, "widest_gap_cm-1": 91, "branch_groups": [{"branches": 24, "range_cm-1": [0, 196], "kinetic_energy_percent": {"Pd": 88, "S": 12}}, {"branches": 24, "range_cm-1": [287, 387], "kinetic_energy_percent": {"S": 88, "Pd": 12}}], "zero_point_energy_meV_per_atom": 43.5, "vibrational_free_energy_meV_per_atom": {"50 K": 43, "100 K": 41, "200 K": 26, "298 K": 3, "600 K": -110, "1000 K": -318}, "vibrational_entropy_J_per_K_mol_atoms": {"50 K": 2.3, "100 K": 8.0, "200 K": 18.9, "298 K": 27.2, "600 K": 43.5, "1000 K": 56.0}, "isochoric_heat_capacity_J_per_K_mol_atoms": {"50 K": 5.0, "100 K": 11.7, "200 K": 19.3, "298 K": 22.1, "600 K": 24.2, "1000 K": 24.7}, "isochoric_specific_heat_at_298_K_J_per_g_K": 0.318, "mean_on_site_force_constant_N_per_m": {"Pd": 184, "S": 199}, "rms_displacement_along_one_axis_at_298_K_Å": {"Pd": 0.077, "S": 0.076}, "rms_displacement_along_one_axis_at_0_K_Å": {"Pd": 0.036, "S": 0.045}, "rms_displacement_by_axis_at_298_K_Å": {"Pd": {"c": 0.076, "perpendicular to c": 0.078}, "S": {"c": 0.075, "perpendicular to c": 0.077}}}, "measured": ["Measured: heat capacity 10.374 cal/(mol K), or 21.702 J/(K·mol of atoms) (298 K).", "Measured: heat capacity 43.64 J/(mol K) (298.15 K, adiabatic).", "Measured: highest zone-centre phonon 400.1 cm⁻¹ (tetragonal PdS, ceramic, 10 K, Raman scattering).", "Measured: standard entropy 46 J/(mol K) (298 K).", "Measured: standard entropy 46 J/(mol K), or 23 J/(K·mol of atoms) (298 K)."], "structure": {"cell": {"a": 6.474, "c": 6.636}, "sites": [["Pd", "2c", 0, 0.5, 0], ["Pd", "2e", 0, 0, 0.25], ["Pd", "4j", 0.4681, 0.2573, 0], ["S", "8k", 0.193, 0.3079, 0.2287]], "relaxed_in": "r²SCAN", "starting_structure": "a measured one from the Crystallography Open Database"}, "ground_state": {"method": "r²SCAN", "program": "dft", "energy_above_hull_meV_per_atom": 0, "magnetic_order": "none"}, "notes_on_the_results": {"notes": ["With so small a gap the electrons are smeared by 0.15 eV, as a metal's are, which can put some of them across it.", "The band gap in r²SCAN is too small for Born charges, so the LO–TO splitting is left out near Γ, and the top of each band of modes may be too low. So may the highest frequency, and any gap between the bands may be too wide or not be real.", "The zone's boundary is listed only where a wave doubles the cell. The softest mode there has 70% of its kinetic energy on Pd and 30% on S, and moves the atoms mostly perpendicular to c.", "The remaining notes are on the crystal's structure and ground state.", "In r²SCAN, a gap as narrow as this crystal's is often half the real one, or less."]}, "run_times": {"this_property": ["r²SCAN single point, 66 runs: from 13 s (16 atoms, 384 k-points) to 2.5 min (32 atoms, 192 k-points) on 16 vCPUs (AMD EPYC), summing to 92 min.", "phonopy, phonon spectrum and thermal properties from given force constants (16 atoms): 2 s on 4 vCPUs (Intel Xeon).", "phonopy, phonon density of states from given force constants (16 atoms): 1 s on 4 vCPUs (Intel Xeon).", "phonopy, phonon dispersion from given force constants (16 atoms): 1 s on 4 vCPUs (Intel Xeon).", "Together these used 24 vCPU-hours."]}}